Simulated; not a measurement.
{"formula": "C20H24Cl2N8Ru", "space_group": "I4", "property": "band gap", "method": {"name": "HSE06, without phonons or spin–orbit coupling, but for the values that name the coupling", "program": "dft", "known_error": ""}, "notes": ["If this gap lies between the filled and the empty d levels of Ru, excitations within that shell can absorb light far below it.", "Coordinates of k are in the reciprocal axes of the conventional cell."], "values": {"band_gap_eV": 2.82, "gap_type": "direct", "valence_top_at": "zone-boundary point k = (0.5, 0.5, 0)", "conduction_bottom_at": "zone-boundary point k = (0.5, 0.5, 0)", "least_direct_gap_eV": 2.82, "band_gap_with_spin_orbit_eV": 2.75}, "structure": {"cell": {"a": 11.427, "c": 8.367}, "sites": [["Ru", "2a", 0, 0, -0.0042], ["C", "8c", 0.0089, 0.2923, 0.5192], ["C", "8c", 0.0378, 0.2468, 0.097], ["C", "8c", 0.1148, 0.6677, 0.513], ["C", "8c", 0.1681, 0.1923, 0.9034], ["C", "8c", 0.1974, 0.7168, 0.4098], ["N", "8c", 0.0764, 0.1626, -0.0031], ["N", "8c", 0.0785, 0.3543, 0.1086], ["H", "8c", 0.0164, 0.1986, 0.4962], ["H", "8c", 0.0328, 0.7787, 0.1758], ["H", "8c", 0.0582, 0.3393, 0.427], ["H", "8c", 0.0476, 0.3143, 0.6344], ["H", "8c", 0.125, 0.8002, 0.8231], ["H", "8c", 0.1761, 0.7924, 0.337], ["Cl", "2a", 0, 0, 0.2833], ["Cl", "2a", 0, 0, 0.7123]], "relaxed_in": "r²SCAN+rVV10", "starting_structure": "a measured one from the Crystallography Open Database"}, "ground_state": {"method": "r²SCAN+rVV10", "program": "dft", "energy_above_hull_meV_per_atom": 194, "band_gap_eV": 1.93, "magnetic_order": "none"}, "notes_on_the_results": {"notes": ["The conduction bands are as low at a point near k = (0.33, 0.33, 0), to within 0.01 eV.", "The gap with spin–orbit coupling is HSE06's, less the 0.07 eV that the coupling takes from the gap in r²SCAN on this structure.", "The remaining notes are on the crystal's structure and ground state.", "Its volume ends 7% smaller and its cell's c ends 9% shorter than in the measured structure from which it began. The calculation leaves out thermal and zero-point expansion."]}, "run_times": {"this_property": ["HSE06 single point with band energies (55 atoms, 3×3×3 k-mesh, bands at 4 k-points): 60 s on 16 vCPUs (AMD EPYC).", "r²SCAN single point, 2 runs (55 atoms): 8 s (3×3×3 k-mesh) and 19 s (96 k-points) on 16 vCPUs.", "r²SCAN single point with band energies, 2 runs (55 atoms, 3×3×3 k-mesh): 16 s (bands at 27 k-points) and 22 s (bands at 6 k-points) on 16 vCPUs.", "r²SCAN+SOC single point with band energies (55 atoms, 3×3×3 k-mesh, with a search for the band edges over many further k-points): 49 s on 16 vCPUs (AMD EPYC).", "Together these used 46 vCPU-minutes.", "Of these, the runs added for a study of the band edges with spin–orbit coupling (methods run: r²SCAN, r²SCAN+SOC) used 30 vCPU-minutes.", "A calculation may also rest on runs that weren't added for it."]}}